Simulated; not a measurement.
{"subject": "Segregation of Al in place of Ni to the (110) twin boundary of NiSi (MnP type)", "series": ["Guests in place of Ni at the (110) twin boundary of NiSi (MnP type), in which the guest changes", "Al in place of Ni at the grain boundaries of NiSi (MnP type), in which the boundary changes"], "method": "Plane-wave PAW r²SCAN, at a cutoff of 480 eV, with no spin–orbit coupling, zero-point energy or entropy. The periodic cell has 144 sites and one guest for every 0.68 nm² of the boundary, 8.3 Å from its images. Its size is fixed, and its second boundary, whose atoms are held, is 12.5 Å away. The learned potential PET-MAD proposed forms at the boundary from 42 starts. r²SCAN relaxed 5 of those forms, mostly the likeliest to be lowest. The perfect crystal, in a cell of 96 sites, was searched likewise. Throughout, the perfect crystal included, the guest replaces one Ni atom. It may prefer another sort of site, which isn't compared here. A guest beside a vacancy wasn't tried, and a large one may lie lower there. Relaxations ran to 0.015 eV/Å, looser than the program's default, on 6 k-points with a Gaussian smearing of 0.25 eV. Each energy is a single point on 36 k-points, at a smearing of 0.15 eV, with a search for lower electronic states, extrapolated to no smearing. In those the program solves a few k-points and interpolates to the rest, which isn't its default, and the search's trials take a coarser mesh. The other cells' meshes are about as dense. The other methods are such single points on r²SCAN's lowest structures, scaled to their own volume of NiSi: PBEsol (360 eV, lengths × 0.9978) and RPBE (360 eV, lengths × 1.0162). Neighbours are an element's atoms up to 1.25 times as far as its nearest. A segregation energy is a form's energy less that of the guest's lowest form in the perfect crystal, so a negative one means that the boundary binds it. Whether the guest would dissolve or precipitate isn't tested.", "known_errors": "In our tests on 6 cases in conducting compounds, twice the area moved the lowest segregation energy by 0.03 eV on average (3% of the mean size, and at most 0.05 eV), and the change in the work of separation by 0.02 eV on average (2% of the mean size, and at most 0.03 eV). Harder searches on other potentials found a form over 0.05 eV lower, in the bulk or at the boundary, in 1 of 20 random cases, and on the faces in 1 of 20. The wider cells were of NiAl, RuAl and TiN, the searches were in those, ZrN and TaN, and neither had a silicide or an antisite.", "lab_check": "Too few measurements could be compared to pass or fail our segregation energies in conducting compounds. Against the only one, a loosely measured free energy in NiAl, r²SCAN bound the guest too strongly, by 438% of the measured size.", "clean_boundary": {"method": "r²SCAN", "crystal": "MnP type", "disorientation_deg": 66.63, "energy_J_m2": 0.647, "excess_volume_A": -0.05, "work_of_separation_J_m2": 3.24, "roomiest_hole_radius_A": 1.94, "roomiest_hole_radius_in_the_bulk_A": 1.93, "repeat_in_coincidence_cells": 1, "found_by": "A search of 999 trials on interatomic potentials, ranked by the learned PET-MAD, varied the grains' slide, the boundary's number of atoms and its repeat, at the crystal's composition. r²SCAN relaxed the lowest candidates, and this is the lowest of those that ended soundly, or the simplest that ties with it."}, "in_the_perfect_crystal": [{"form": "in place of Ni", "r²SCAN": {"site_without_the_guest": {"neighbours": "6 Si at a mean 2.34 Å and 4 Ni at a mean 2.67 Å", "Voronoi_volume_A3": 11.5}, "guest_to_neighbours_A": {"Si": [2.42, 2.5, 2.5, 2.51, 2.51, 2.54], "Ni": [2.54, 2.61, 2.61, 2.66]}, "guest_Voronoi_volume_A3": 12.9, "largest_move_of_the_host_A": 0.18, "guest_Bader_charge_e": 2.12}}], "at_the_boundary": [{"form": "in place of Ni, 1.3 Å from the plane (the roomiest site)", "such_places_per_nm2": 5.88, "r²SCAN": {"site_without_the_guest": {"neighbours": "6 Si at a mean 2.39 Å and 5 Ni at a mean 2.69 Å", "Voronoi_volume_A3": 11.8}, "guest_to_neighbours_A": {"Si": [2.46, 2.46, 2.48, 2.55, 2.62, 2.86], "Ni": [2.53, 2.62, 2.62, 2.67, 2.67]}, "guest_Voronoi_volume_A3": 13.0, "largest_move_of_the_host_A": 0.28, "guest_Bader_charge_e": 2.08, "segregation_energy_eV": -0.66}}, {"form": "in place of Ni, 1.3 Å from the plane", "such_places_per_nm2": 5.88, "r²SCAN": {"site_without_the_guest": {"neighbours": "6 Si at a mean 2.38 Å and 5 Ni at a mean 2.66 Å", "Voronoi_volume_A3": 11.4}, "guest_to_neighbours_A": {"Si": [2.41, 2.49, 2.52, 2.54, 2.58, 2.66], "Ni": [2.52, 2.52, 2.54, 2.69, 2.7]}, "guest_Voronoi_volume_A3": 12.5, "largest_move_of_the_host_A": 0.17, "guest_Bader_charge_e": 2.13, "segregation_energy_eV": -0.43}}, {"form": "in place of Ni, 2.7 Å from the plane", "such_places_per_nm2": 5.88, "r²SCAN": {"site_without_the_guest": {"neighbours": "6 Si at a mean 2.34 Å and 5 Ni at a mean 2.81 Å", "Voronoi_volume_A3": 11.6}, "guest_to_neighbours_A": {"Si": [2.41, 2.46, 2.51, 2.55, 2.56, 2.58], "Ni": [2.52, 2.61, 2.64, 2.75]}, "guest_Voronoi_volume_A3": 13.1, "largest_move_of_the_host_A": 0.26, "guest_Bader_charge_e": 2.11, "segregation_energy_eV": -0.21}}, {"form": "in place of Ni, 2.9 Å from the plane", "such_places_per_nm2": 5.88, "r²SCAN": {"site_without_the_guest": {"neighbours": "6 Si at a mean 2.34 Å and 5 Ni at a mean 2.79 Å", "Voronoi_volume_A3": 11.5}, "guest_to_neighbours_A": {"Si": [2.43, 2.48, 2.5, 2.5, 2.53, 2.54], "Ni": [2.51, 2.57, 2.6, 2.7]}, "guest_Voronoi_volume_A3": 12.8, "largest_move_of_the_host_A": 0.18, "guest_Bader_charge_e": 2.13, "segregation_energy_eV": -0.21}}, {"form": "in place of Ni, on the plane (the tightest site)", "such_places_per_nm2": 5.88, "r²SCAN": {"site_without_the_guest": {"neighbours": "6 Si at a mean 2.32 Å and 5 Ni at a mean 2.78 Å", "Voronoi_volume_A3": 11.2}, "guest_to_neighbours_A": {"Si": [2.44, 2.49, 2.49, 2.54, 2.55, 2.55], "Ni": [2.48, 2.6, 2.62, 2.62]}, "guest_Voronoi_volume_A3": 12.7, "largest_move_of_the_host_A": 0.29, "guest_Bader_charge_e": 2.1, "segregation_energy_eV": -0.09}}], "lowest_form": {"segregation_energy_eV": {"r²SCAN": -0.66, "PBEsol": -0.64, "RPBE": -0.58}, "agreement": "The methods agree on the sign. In r²SCAN, PBEsol and RPBE the boundary binds the guest. They span 0.08 eV, or 12% of the largest."}, "cohesion": {"method": "The cell is parted at a cut whose work is within 3% of the least that was found for the clean boundary, by 13 Å of vacuum, with a dipole correction, and relaxed. The change in the work of separation is the guest's energy on the faces less that in its lowest form at the boundary (Rice and Wang's measure), so a positive one strengthens it and a negative one embrittles it. This is ideal brittle parting, with no plasticity, and it matters only as far as the guest gathers there. r²SCAN relaxed 8 of the potential's forms on the faces.", "lab_check": "Too few measurements could be compared to pass or fail our changes to cohesion in conducting compounds. r²SCAN had the right sign for 0 of 2 guests that mechanical tests find to strengthen NiAl's boundaries, or for 2 of 2 with the guest left where the cut finds it. No other compound was checked.", "doubts": ["Some of these results are doubtful; see the notes after them."], "with_the_guest_in_its_lowest_form_on_or_just_under_either_face": {"form": "in place of Ni, 0.2 Å beneath the outermost plane of a face", "r²SCAN": {"site_without_the_guest": {"neighbours": "4 Si at a mean 2.38 Å and 3 Ni at a mean 2.49 Å"}, "guest_off_that_site_A": 0.42, "guest_to_neighbours_A": {"Ni": [2.42, 2.51, 2.65], "Si": [2.51, 2.54, 2.79, 2.82, 2.88]}, "largest_move_of_the_host_A": 0.17, "guest_Bader_charge_e": 1.57, "change_in_work_function_eV": -0.29, "segregation_energy_eV": -2.37}, "change_in_work_of_separation_eV_per_guest": {"r²SCAN": -1.71, "PBEsol": -1.77, "RPBE": -1.43}, "at_this_coverage": {"r²SCAN": {"J_m2": -0.4, "percent_of_the_clean_work": -12.4}}, "agreement": "The methods agree on the sign. In r²SCAN, PBEsol and RPBE it lowers the work of this parting, which may not be the easiest. They span 0.34 eV, or 19% of the largest."}, "with_the_guest_left_where_that_cut_finds_it": "the same form", "notes_on_the_results": {"doubts": ["Relaxed again without the guest, the host of the lowest form on the faces ends in another form, 0.30 eV below the clean parted cell in r²SCAN. The guest's energies there count from that host. If it takes that form only once the guest has gone, they're too high by as much.", "A form on the faces that relaxed about 0.2 eV lower isn't counted, since in it the guest or a host's atom moved to the other element's site.", "So its faces are metastable, and the value of a guest that disturbs them is unsure by up to about 0.3 eV."]}}, "structure": {"about": "The lowest form at the boundary, relaxed in r²SCAN, in Å, from the guest outwards. The boundary is normal to z.", "cell": [[5.569, 6.108, 0.0], [-5.569, 6.108, 0.0], [0.0, 0.0, 25.082]], "atoms": "Al 0.00 0.00 0.00; Si 1.41 1.75 -1.01; Si -1.61 1.58 1.00; Si -0.60 -2.38 0.36; Ni -2.06 -0.78 1.25; Si 2.35 -0.71 -0.70; Ni 0.63 2.19 1.29; Si -0.62 -0.43 -2.51; Ni -0.02 -0.02 2.62; Ni -2.04 0.98 -1.41; Ni 0.69 -2.06 -1.55; Si 1.36 -1.74 1.81; Si 2.11 0.72 2.28; Ni 0.05 1.79 -2.88; Si -3.36 -0.72 -0.64; Si -1.47 -2.85 -1.99; Ni 3.46 -0.82 1.29; Si -0.62 3.85 0.29; Si -0.58 2.24 3.26; Ni 3.58 1.04 -1.49; Ni 2.75 -2.94 -0.07; Ni -2.76 -2.94 -0.02; Si -1.50 3.21 -1.99; Si -1.53 -1.47 3.53; Ni -2.77 -1.17 -2.89; Si 2.24 1.07 -3.39; Ni 0.69 -3.94 1.33; Ni 2.83 -1.17 -2.91; Si -3.46 0.67 2.33; Ni 0.71 3.98 -1.59; Si 4.09 1.40 0.91; Ni 0.73 -0.33 -4.35; Ni 0.72 -2.17 4.07; Si 1.27 -4.42 -0.96; Ni -2.09 0.80 4.19; Si 1.27 0.07 4.58; Ni -2.75 2.86 2.65; Si 1.31 -2.59 -3.81; Ni 2.81 2.88 2.62; Si -3.35 1.09 -3.36; Si 1.36 4.41 1.72; Si -0.59 -3.85 3.25; Si -1.49 -1.07 -4.82; Ni 0.05 -4.28 -2.92; Si 1.30 3.50 -3.81; Si -0.55 1.38 -5.17; Ni -2.06 2.78 -4.25; Ni 3.47 0.80 4.17; Si 4.04 -1.48 3.54; Si 5.03 -0.41 -2.38; Ni 0.71 3.95 4.04; Ni 0.02 1.79 5.48; Ni -2.06 -3.33 -4.26; Si 2.22 2.54 4.95; Ni 0.05 6.04 -0.03; Ni 5.54 -0.02 2.64; Ni 0.04 -2.47 -5.73; Si -4.31 0.06 4.60; Ni -2.76 -1.34 5.50; Ni 2.81 -1.34 5.51; Ni -2.74 0.66 -5.67; Si -0.58 -2.06 5.97; Ni 2.83 0.65 -5.69; Si 4.10 -1.06 -4.81; Ni -4.84 -0.34 -4.31; Si 2.22 -3.58 4.98; Si -1.50 0.37 6.41; Ni 0.04 3.64 -5.73; Si 1.33 -0.79 -6.62; Ni 0.71 -0.35 6.84; Ni 0.02 -4.32 5.48; Si -0.54 -4.74 -5.18; Si 2.23 2.90 -6.16; Si -0.57 4.05 5.96; Ni 0.72 1.47 -7.08; Si 2.24 -3.20 -6.16; Ni -2.06 -1.51 -7.05; Si 4.07 0.38 6.40; Ni -2.08 2.64 6.90; Si 1.29 1.92 7.39; Si -1.47 0.71 -7.62; Si -4.24 -0.77 -6.60; Ni -2.08 -3.47 6.90; Ni 3.51 -1.51 -7.06; Si 2.23 -1.74 7.78; Ni -4.86 -0.35 6.84; Ni 0.73 -4.63 -7.09; Si -0.53 -2.92 -7.98; Ni 0.03 -0.70 -8.52; Si 1.29 -4.19 7.39; Si -0.53 3.18 -7.98; Ni 0.03 -2.46 8.27; Si -3.34 -1.74 7.77; Si 4.11 0.72 -7.62; Si -0.55 -0.20 8.76; Ni -2.76 0.53 8.32; Ni 2.81 0.53 8.31; Ni 0.03 3.65 8.27; Ni -2.74 2.44 -8.38; Ni 2.83 2.44 -8.38; Si 2.26 -1.38 -9.01; Si 1.33 1.00 -9.31; Si -1.47 2.23 9.20; Si -3.30 -1.39 -9.01; Ni 0.72 1.51 9.65; Ni -2.07 -1.62 9.68; Ni 0.03 5.41 -8.51; Si -1.47 -3.88 9.19; Si 5.01 -0.20 8.76; Ni -2.08 0.36 -9.94; Si -4.24 1.00 -9.31; Ni 0.76 -2.85 -9.91; Ni 3.50 -1.62 9.68; Ni 0.76 3.26 -9.91; Ni 3.49 0.36 -9.94; Si 1.30 -2.37 10.21; Si -1.39 2.54 -10.27; Ni 0.71 -4.60 9.65; Si 2.26 0.11 10.57; Si -0.59 -1.16 -10.83; Si 1.30 3.74 10.21; Si -1.39 -3.57 -10.27; Ni 0.05 -0.63 10.98; Si -3.31 0.11 10.57; Ni 0.07 1.06 -11.24; Ni -2.76 2.34 11.11; Ni 2.81 2.34 11.11; Si -0.52 1.66 11.61; Ni -2.72 -1.99 -11.25; Ni 2.85 -1.99 -11.25; Si -0.59 4.95 -10.83; Si 2.20 1.90 -11.65; Si -1.46 -2.06 11.91; Ni 0.05 5.48 10.98; Si -3.37 1.90 -11.65; Si 1.40 -0.51 -12.21; Ni 0.07 -5.05 -11.24; Si -0.52 -4.44 11.61; Si -1.46 4.05 11.91; Ni -2.02 0.20 12.50; Ni 0.70 -2.69 12.54; Si -4.17 -0.51 -12.21; Ni 3.55 0.20 12.50; Ni 0.70 3.41 12.54"}, "run_times": ["relaxations with the learned potential PET-MAD, which propose the guest's sites, 3 runs (96 to 144 atoms): 132 to 328 s each on 16 vCPUs (AMD EPYC, Intel Xeon).", "r²SCAN relaxation, 24 runs (96 to 144 atoms): 98 to 1,221 s each on 8 vCPUs (AMD EPYC, Intel Xeon).", "r²SCAN single point, with a search for lower electronic states, in the DFT code, 2 runs (96 atoms): 336 to 521 s each on 8 vCPUs (AMD EPYC).", "PBEsol stresses of the perfect crystal, for its lattice, in the DFT code (8 atoms): 54 s on 16 vCPUs (AMD EPYC).", "PBEsol single point, with a search for lower electronic states, in the DFT code, 2 runs (96 atoms): 165 to 228 s each on 8 vCPUs (AMD EPYC).", "RPBE stresses of the perfect crystal, for its lattice, in the DFT code (8 atoms): 49 s on 16 vCPUs (AMD EPYC).", "RPBE single point, with a search for lower electronic states, in the DFT code, 2 runs (96 atoms): 156 to 165 s each on 8 vCPUs (AMD EPYC).", "r²SCAN single point, with a search for lower electronic states, in the DFT code, 5 runs (144 atoms): 35 to 41 s each on one H200.", "r²SCAN single point, with a search for lower electronic states, in the DFT code, 2 runs (144 atoms): 41 to 58 s each on one H100.", "PBEsol single point, with a search for lower electronic states, in the DFT code, 2 runs (144 atoms): 19 to 25 s each on one H200.", "PBEsol single point, with a search for lower electronic states, in the DFT code, 3 runs (144 atoms): 23 to 37 s each on one H100.", "RPBE single point, with a search for lower electronic states, in the DFT code, 2 runs (144 atoms): 21 to 23 s each on one H200.", "RPBE single point, with a search for lower electronic states, in the DFT code, 3 runs (144 atoms): 23 to 32 s each on one H100.", "r²SCAN single point, with a search for lower electronic states, in the DFT code, 2 runs (144 atoms): 649 to 925 s each on 16 vCPUs (AMD EPYC, Intel Xeon)."]}